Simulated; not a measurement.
{"formula": "SrLuCuS3", "space_group": "Cmcm", "property": "orbital make-up of the electronic states", "method": {"name": "r²SCAN, with Löwdin's projections of the states", "program": "our DFT code", "known_error": "In our tests on 61 crystals, our DFT code and VASP agreed within 0.05 eV on a centre and 1 point on a share nine times in ten, but another choice of orbitals often changes a share by 10 to 60% of itself, and typically moves a centre by 0.1 eV, or by 0.3 for an early metal's d and 0.7 for a metal's p."}, "notes": ["Our DFT code projects the states on free atoms' orbitals, made orthogonal by Löwdin's method, and our own script averages over energy, so counts and shares are approximate.", "A shell's centre is the mean energy of the middle 80% of its filled states, over all its element's atoms, and its marks are the means around their 10% and 90% points. Its count includes its share of the bonds, so a formally empty shell has one too.", "Energies are from the valence-band top, and states are counted down to −12 eV, or −17 for Lu 5d and S 3p. A shell may have gaps between its marks, so its centre is a mean and needn't be a level. Weight in a distant band can pull a mark far out, and the centre too.", "The shares of the highest filled and the lowest empty state are means over any states that are degenerate with them. Those within 0.3 eV can differ, since a flatter band nearby can outweigh that state.", "The rest of the states lies in shells that aren't named, such as most elements' outer s, or in no orbital, as between the atoms. Most metals' empty p shells aren't projected on, so their neighbours' counts and shares take in part of that weight.", "The empty d shell of Sr is projected on for the shares, and not for the counts.", "The d shells of Sr and Lu are wide enough to take in part of the neighbours' states, so their weight in the filled states can be too high.", "r²SCAN puts Lu's filled 4f levels too high, so their centre is too shallow.", "These states are calculated without spin–orbit coupling, which would split Lu 4f.", "The remaining notes are on the crystal's structure and ground state.", "r²SCAN puts Cu's and Ag's filled d levels too high, so such a compound's gap is typically 0.6 to 1.1 eV too narrow, and can close."], "values": {"filled_shells": {"Lu 5d": {"electrons_per_atom": 2.0, "centre_eV": null, "lower_mark_eV": null, "upper_mark_eV": -1.2}, "Lu 4f": {"electrons_per_atom": 14.0, "centre_eV": -4.54, "lower_mark_eV": -4.6, "upper_mark_eV": -4.4}, "Cu 3d": {"electrons_per_atom": 9.7, "centre_eV": -1.96, "lower_mark_eV": -3.7, "upper_mark_eV": -0.7}, "S 3p": {"electrons_per_atom": 5.0, "centre_eV": -3.09, "lower_mark_eV": -4.8, "upper_mark_eV": -0.9}}, "shares_within_0.3_eV_of_the_valence_band_top_percent": {"S 3p": 54, "Cu 3d": 40, "Sr 4d": 2, "Lu 5d": 2, "Lu 4f": 1, "the rest": 2}, "shares_within_0.3_eV_of_the_conduction_band_bottom_percent": {"Lu 5d": 49, "Sr 4d": 31, "S 3p": 6, "Cu 3d": 5, "the rest": 8}, "shares_of_the_highest_filled_state_percent": {"S 3p": 59, "Cu 3d": 38, "Sr 4d": 1, "Lu 4f": 1, "the rest": 1}, "shares_of_the_lowest_empty_state_percent": {"Lu 5d": 48, "Sr 4d": 32, "Cu 3d": 7, "S 3p": 5, "the rest": 8}}, "structure": {"cell": {"a": 3.889, "b": 12.977, "c": 10.01}, "sites": [["Sr", "4c", 0, 0.2518, 0.25], ["Lu", "4a", 0, 0, 0], ["Cu", "4c", 0, 0.5283, 0.25], ["S", "4c", 0, 0.9256, 0.25], ["S", "8f", 0, 0.3653, 0.5648]], "relaxed_in": "r²SCAN", "starting_structure": "a measured one from the Crystallography Open Database"}, "ground_state": {"method": "r²SCAN", "program": "our DFT code", "energy_above_hull_meV_per_atom": 0, "magnetic_order": "none"}, "notes_on_the_results": {"notes": ["Part of Lu 5d lies far down, among the s bands, which pull its lower mark down to −12.7 eV, and can pull its centre too, which comes out at −4.51 eV, so neither is given as a value.", "The remaining notes are on the crystal's structure and ground state.", "An estimate puts this formula's other structure higher. It rests on a stored DFT result in our DFT code's r²SCAN+rVV10, shifted by a fit to the scale of our DFT code's r²SCAN. Only the shift depends on a structure that a learned potential relaxed."]}, "run_times": {"this_property": ["Our DFT code, r²SCAN single point with density of states, 2 runs (12 atoms, 147 k-points, 1,350-point k-mesh for the density of states): 35 to 36 s each on 16 vCPUs (AMD EPYC).", "Of these, the runs added for the analysis of the shells (methods run: r²SCAN) used 9.3 vCPU-minutes.", "Of these, the runs added for the analysis of the band edges (methods run: r²SCAN) used 9.6 vCPU-minutes.", "A calculation may also rest on runs that weren't added for it."]}}